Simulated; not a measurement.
{"formula": "Bi2CuAlS5", "space_group": "Cmc2_1", "property": "refractive index and optical absorption", "method": {"name": "r²SCAN by independent particles, moved to HSE06's gap, without excitons, local fields, phonons or spin–orbit coupling", "program": "dft", "known_error": "In our tests on 54 crystals with direct gaps over 1.2 eV, it missed the refractive index measured below the gap by 3% on average, while Abbe numbers were about a quarter too high, and absorption near the edge was often only half the measured."}, "notes": ["If p, d or f levels of Bi form a band edge, spin–orbit coupling mixes them, which can brighten a weak or forbidden transition, though not one that parity forbids, and can shrink the spread between polarisations.", "The onsets share the error of HSE06's gap. In our tests on 56 compounds of Tl, Pb or Bi, HSE06 without spin–orbit coupling missed the measured gap by 0.5 eV on average, and was usually too wide.", "Coordinates of k are in the reciprocal axes of the conventional cell.", "The remaining notes are on the crystal's structure and ground state.", "The ground state's two gaps alone don't show whether spin–orbit coupling has inverted the bands.", "r²SCAN puts Cu's and Ag's filled d levels too high, so such a compound's gap is typically 0.6 to 1.1 eV too narrow, and can close.", "With spin–orbit coupling a gap in r²SCAN is usually too narrow, unless the bands are inverted, so it needn't be nearer the real one than the gap without."], "caution": "Some of these results are doubtful; see the notes after them.", "values": {"refractive_index_at_long_wavelengths": 3.01, "electronic_permittivity": 9.07, "refractive_index_at_589_nm": 3.43, "refractive_index_at_589_nm_by_polarisation": {"along a": 3.41, "along b": 3.34, "along c": 3.55}, "birefringence_at_long_wavelengths": 0.14, "birefringence_at_589_nm": 0.206, "abbe_number": null, "onset_of_direct_absorption_at_1_per_μm_eV": 1.89, "onset_above_band_gap_eV": 0.23, "onset_of_direct_absorption_at_10_per_μm_eV": 2.69, "direct_absorption_at_589_nm_per_μm": 1.3, "efficiency_of_an_ideal_solar_cell_0.5_μm_thick_by_direct_absorption_percent": 22.0}, "structure": {"cell": {"a": 3.793, "b": 17.783, "c": 11.771}, "sites": [["Bi", "4a", 0, 0.0989, 0], ["Bi", "4a", 0, 0.1507, 0.4251], ["Cu", "4a", 0, 0.4573, 0.1949], ["Al", "4a", 0, 0.2073, 0.7383], ["S", "4a", 0, 0.0747, 0.7778], ["S", "4a", 0, 0.2906, 0.1085], ["S", "4a", 0, 0.2928, 0.3853], ["S", "4a", 0, 0.344, 0.7633], ["S", "4a", 0, 0.4955, 0.0178]], "relaxed_in": "r²SCAN", "starting_structure": "a calculated one from the Alexandria database"}, "ground_state": {"method": "r²SCAN", "program": "dft", "energy_above_hull_meV_per_atom": 100, "magnetic_order": "none"}, "notes_on_the_results": {"notes": ["Every transition is moved up by 0.69 eV, which makes the least direct gap 1.71 eV, as in HSE06. The band gap in HSE06 is 1.65 eV, and without phonons nothing is absorbed between the two.", "The transition across r²SCAN's least direct gap, at the zone-boundary point k = (0, 1, 0), is weak: its Kane energy 2|p|²/m is 0.40 eV, as a mean over polarisations (1.2 along a, 0.00 along b and 0.00 along c). The first transition at that point whose mean Kane energy is 1 eV or more lies 0.50 eV higher.", "Some polarisation reaches 1 per μm at 1.72 eV, and at 2.23 eV all of them do, a spread of 0.51 eV. By axis, it is first reached at 1.72 eV along a, 2.23 eV along b and 2.18 eV along c.", "Up to 9 eV, the mean ε₂, smoothed by 0.1 eV, has a peak of 14 at 4.8 eV.", "Light of 589 nm lies above the direct gap, so the index there is the real part of a complex one, which we haven't tested and which can change fast with the wavelength. The mean index rises by 0.3715 from 656 to 486 nm, for an Abbe number of 6.6, which doesn't count, since the crystal absorbs at or near those wavelengths.", "Sunlight (AM1.5G) offers 23.9 mA/cm² above the band gap of 1.65 eV, of which a film 500 nm thick on a mirror, with no reflection at its front, absorbs 17.7 by direct transitions. With only the radiative loss of a perfect absorber with that gap, a film's efficiency would be 22.0%.", "Spin–orbit coupling, which is left out, narrows the least direct gap by 0.48 eV, and may move the onsets by as much. The absorption at 589 nm could then be much stronger. A solar cell's efficiency could be far from this one."]}, "run_times": {"this_property": ["HSE06 single point with band energies (18 atoms, 81 k-points, bands at 8 k-points): 39 s on 32 vCPUs (AMD EPYC).", "r²SCAN single point with independent-particle optics (18 atoms, 80 k-points, 157 bands, k·p interpolation between the k-points): 2.4 min on 4 vCPUs (AMD EPYC).", "r²SCAN single point with independent-particle optics (18 atoms, 80 k-points, 1 k-point for the optics, 26 empty bands): 74 s on 4 vCPUs (AMD EPYC).", "Together these used 35 vCPU-minutes."]}}